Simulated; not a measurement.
{"film": "amorphous Ga–Zn oxide (Ga:Zn = 2:1)", "defect": "one F in place of an O", "series": "F atoms in place of O in amorphous Ga–Zn oxide (Ga:Zn = 2:1), from site to site", "method": "Plane-wave PAW DFT in our DFT code, at the one k-point (¼, ¼, ¼) and at the film's own fixed lattice. r²SCAN found the structures, with the middle of a smooth cutoff at 330 eV in the searches and then at 540 eV. HSE06, DD-PBE0 and HISS are single points at those structures, at 510 eV. DD-PBE0 has 1/ε∞ = 0.313 of exact exchange, by the film's calculated ε∞, and HISS is a double range-separated hybrid. An even number of electrons was relaxed without spin, and then tested for a lower magnetic state in r²SCAN, but not in the hybrids. \"HSE06, relaxed\" is no single point, but has each structure converged again in HSE06. At each charge DFT relaxed starting structures about the site. Where a first round of those gave a form of the wanted sort, with an even number of electrons, a learned potential proposed more. The lowest form of that sort was taken, which needn't be the lowest in the cell. Where hops were searched, it then settled, step by step, into any lower minimum that it reaches with its charge kept, either over less than 0.2 eV or, if that minimum is no hop away, by a way no higher than its lowest hop. The film wasn't annealed about it. At +1 it's the ion F⁻ at the chosen O's site, or within 2.5 Å of it. At −1, r²SCAN searched for a form that traps two further electrons on metals, of which one lies within 4.2 Å of that site or of the ion. Where there is none, or the level (+1/−1) lies over the conduction edge, it's a shallow donor as far as this search shows, and any such trap is at most metastable. Its starts had the ion at or beside its site, so that form and level are for an ion that has had no time to diffuse away. Parting into a neutral vacancy and a distant ion is often lower, and is estimated apart, where both were calculated. That adds the vacancy's formation energy to that of the added ion that is its cell's lowest in r²SCAN, with no interaction or barrier. Charge 0 wasn't searched, since all three traps of one electron that we tested gave it to the band in a larger cell. A formation energy has the Fermi level at the same method's conduction edge, counts F from ½F₂ and O from ½O₂ at rest, and has Kumagai and Oba's correction for a charge's images. A level (q/q′) is the Fermi level at which those charges' lowest forms tie. Unless they say otherwise, levels are counted from the same method's conduction edge in the perfect cell, with its atoms at rest, so a positive one is in the band. The valence edge is that cell's highest filled level, and a level under it means that the holes would rather be in the band. Two charges' forms may lie at different places, and what is calculated from both then includes the energy of that move. The edges are from a 2×2×2 mesh through Γ. Electrons that spread over more than a quarter of the atoms are the band's, and give no value. Atoms' charges and spins, lengths and harmonic wavenumbers are r²SCAN's, the last with all but the defect's own atoms held. A free energy adds the ideal gases, those atoms' modes and an O₂'s spin states, less the chosen O's three modes for each O of the film that those atoms include or replace, and no other change in the film's vibrations or edges. To see whether the glass itself had relaxed, each of r²SCAN's forms was undone and relaxed, which can miss a gain. A form one hop away wasn't, and may include one. It's the end of a hop that was recorded, and others may end lower. In, Ga and Zn count as bonded to O, F or N within 2.65, 2.35 and 2.5 Å, and to Cl within 0.35 more. Two anions are bonded within 2.1 Å, or 2.3 with Cl. A metal's count of O leaves out an added O₂. Its bond to O is broken or made if it passes that length by 0.15 Å on both sides. Coordinates are in Å from the middle of the defect's anions, or from the O that has most of a lone hole, as are a form's distances to the chosen site and to other forms. The film's change leaves out any atom that is added or taken out, with its bonds.", "film's_making": "The film is modelled by 8 cubic, periodic and stoichiometric cells of 168 atoms, with no surface and no hydrogen of their own. A learned potential cooled each from a melt, at 10 K/ps from 1,900 to 700 K, at no pressure. r²SCAN relaxed the cells to zero pressure, though a cube keeps a shear stress of about 1 GPa, and aged them: it put a vacancy (neutral, and +2) or a proton at each O, or a hydride beside each metal atom, relaxed, undid that and relaxed again, and kept any form that was over 0.04 eV lower with no O–O or metal–metal bond. A wider search can still find lower ones. A sputtered or ALD film isn't made so, and its structure may differ.", "known_errors": "At 30 sites of ten such defects in three compositions, r²SCAN's search was repeated with up to twice the starts and other random shakes. Of their 55 forms, 51 kept their energy within 0.05 eV. The other four differed by 0.3 to 0.5 eV (20 to 35% of r²SCAN's mean gap), two each way, so a search can miss a lower form. The two that fell were among the five traps beside F or Cl, so the level (+1/−1) may well be too high, there by 0.15 eV. In cells four times as large, relaxed again in r²SCAN at the lower cutoff and with no new search, 55 formation energies moved by 0.13 eV, and 39 levels by 0.12 (root mean squares; both about 9% of that gap). Those of charged added O, of two holes and of two trapped electrons moved by up to 0.5. At the same structures, 16 r²SCAN levels differed in VASP by 0.04 eV, and 47 formation energies by 0.08 (root mean squares; 3 and 6% of that gap). From each method's conduction edge, 27 two-electron levels of added O, and of N, F or Cl in an O's place, lay on average 0.60 eV higher in r²SCAN than in the RPA with G₀W₀'s edge, and 0.42 higher in HSE06 (20 and 14% of G₀W₀'s gap). DD-PBE0's and HISS's differed from the RPA's by 2 and 4% of it (root mean squares).", "lab_check": "No energy or level of this defect in an amorphous film was compared with a measurement, so those and their trends with composition are unchecked. In crystals, the enthalpies of making ZnF₂ and GaF₃ from their metals' oxides and F₂, with O₂ given off, were compared with measured ones, at 298 K and with r²SCAN's harmonic modes. HSE06's were 2.5% off (0.05 eV for each F; a root mean square), within our bar of 0.2 eV, r²SCAN's and DD-PBE0's 3%, and HISS's 6%. In crystalline In₂O₃ and ZnO, r²SCAN's search found no form that traps further electrons. That agrees with measured films of In₂O₃ and (Mg,Zn)O, in which F is a shallow donor, though most of their F gives no carrier. HSE06's gap of amorphous InGaZnO₄ is 21% under measured ones, and DD-PBE0's and HISS's are 8 to 9% over.", "cell": {"atoms": "Ga48 Zn24 O96", "side_Å": 12.84, "film's_density_g/cm³": 5.08}, "site": "cell 6, site 112 (Ga3), an O that was chosen at random, apart from its cell's others", "that_O_in_the_perfect_film": {"its_metals_(and_how_many_O_each_has)": "Ga at 1.85 Å (4 O), Ga at 1.90 Å (5 O), Ga at 1.90 Å (4 O)", "Bader_charge_e": -1.32, "electron's_potential_energy_over_the_mean_at_O_eV": -0.21, "atoms_within_3.5_Å_of_it_xyz": "O 0.00 0.00 0.00; Ga -1.83 -0.09 -0.21; Ga 1.27 1.04 -0.96; Ga 0.87 0.24 1.67; O 2.27 1.14 0.84; O -0.59 -2.65 0.46; O 0.43 2.78 -0.16; O -2.63 0.71 1.21; O 2.52 -0.20 -1.65; O 0.58 -1.19 2.73; O -0.07 1.55 2.62; O 0.64 1.63 -2.61; O -2.50 0.91 -1.74; O -2.71 -1.61 -0.83; O -0.71 -1.00 -3.11; Ga 0.81 -3.30 -0.43"}, "cell's_gap_eV": {"r²SCAN": 2.04, "HSE06": 3.28, "DD-PBE0": 4.63, "HISS": 4.24, "HSE06, relaxed": 3.31}, "calculated_static_permittivity_in_the_correction": 10.4, "charges": [{"charge": "+1", "starting_structures": "26", "it_is": "a fluoride ion", "its_anions": [{"atom": "F", "its_metals_(and_how_many_O_each_has)": "Ga at 1.92 Å (3 O), Ga at 1.94 Å (4 O)", "Bader_charge_e": -0.78}], "from_the_chosen_site_Å": 0.41, "film's_change": {"furthest_move": "Ga by 1.36 Å", "move_over_0.5_Å": "2 Ga", "bonds_broken": "1 Ga–O", "bonds_made": "2 Ga–O"}, "atoms_within_3.5_Å_xyz": "F 0.00 0.00 0.00; Ga 0.71 0.32 1.76; Ga 1.10 1.25 -0.99; O 2.03 1.30 0.88; O -1.08 -2.48 0.36; O 0.14 2.81 -0.18; O 2.32 0.00 -1.63; O 0.23 -1.12 2.70; O -0.40 1.60 2.56; O 0.34 1.74 -2.62; Ga 0.34 -3.17 -0.47; O -2.90 0.89 1.13; Ga 3.01 -1.27 -0.50; O -0.99 -0.91 -3.13; Zn -1.23 -2.38 2.24", "its_own_atoms'_wavenumbers_cm⁻¹": [427, 375, 181], "formation_energy_eV": {"r²SCAN": -0.12, "HSE06": 0.16, "DD-PBE0": 0.7, "HISS": 0.57, "HSE06, relaxed": 0.19}, "of_which_the_images'_correction_in_r²SCAN_eV": 0.14, "to_add_for_a_free_energy_eV": {"against": "1 bar of F₂ and 0.2 bar of O₂", "100 °C": -0.07}}, {"charge": "−1", "starting_structures": "43, of which 16 shared their charge with a band, or had no bond to hold it", "it_is": "a fluoride ion, with two electrons trapped near it", "its_anions": [{"atom": "F", "its_metals_(and_how_many_O_each_has)": "Ga at 1.95 Å (4 O), Ga at 2.16 Å (3 O), Ga at 2.23 Å (4 O)", "Bader_charge_e": -0.81}], "trapped_electrons": {"of_the_highest_filled_level": "Ga with 3 O has 23% (and gains 0.73 e), Ga with 3 O has 17% (and gains 0.41 e)", "closest_of_those_metals": "Ga–Ga at 2.45 Å, against 3.31 in the perfect film"}, "from_the_chosen_site_Å": 1.73, "film's_change": {"furthest_move": "Ga by 1.00 Å", "move_over_0.5_Å": "2 Ga and 3 O", "bonds_broken": "2 Ga–O and 2 Zn–O", "bonds_made": "2 Ga–O and 1 Zn–O"}, "atoms_within_3.5_Å_xyz": "F 0.00 0.00 0.00; Ga -0.22 -1.91 -0.31; Ga -0.74 1.56 1.31; Ga 2.20 -0.07 -0.34; O 1.56 -1.77 -0.75; O 1.75 1.11 -1.69; O 0.82 2.47 0.69; O -1.61 -2.06 0.89; O -0.71 0.25 2.67; O 2.48 0.16 1.48; Ga 0.95 2.67 -1.17; Ga -2.88 1.33 0.15; O -1.48 -2.35 -1.61; O -1.81 0.35 -2.83; Zn -2.08 -1.17 2.52", "its_own_atoms'_wavenumbers_cm⁻¹": [406, 291, 172], "trapped_electrons'_Kohn–Sham_level_from_the_conduction_edge_eV": {"r²SCAN": -1.31, "HSE06": -2.11, "DD-PBE0": -3.31, "HISS": -2.78, "HSE06, relaxed": -2.12}, "formation_energy_eV": {"r²SCAN": 0.49, "HSE06": 0.32, "DD-PBE0": -0.2, "HISS": 0.07, "HSE06, relaxed": 0.3}, "of_which_the_images'_correction_in_r²SCAN_eV": 0.12, "to_add_for_a_free_energy_eV": {"against": "1 bar of F₂ and 0.2 bar of O₂", "100 °C": -0.08}}], "between_the_charges'_forms_in_r²SCAN_Å": {"+1 and −1": 1.4}, "levels_from_the_conduction_edge_eV": {"(+1/−1)": {"r²SCAN": 0.31, "HSE06": 0.08, "DD-PBE0": -0.45, "HISS": -0.25, "HSE06, relaxed": 0.06}}, "stablest_of_these_charges_at_the_conduction_edge,_before_any_hop": {"r²SCAN": "+1", "HSE06": "+1", "DD-PBE0": "−1", "HISS": "−1", "HSE06, relaxed": "+1"}, "those_methods_agree_on_it": false, "formation_energy_of_this_site's_bare_vacancy,_before_any_settling_elsewhere,_by_charge_eV": {"+2": {"r²SCAN": 4.54, "HSE06": 4.91, "DD-PBE0": 6.09, "HISS": 5.94, "HSE06, relaxed": 4.94}, "0": {"r²SCAN": 3.52, "HSE06": 3.38, "DD-PBE0": 3.52, "HISS": 3.75, "HSE06, relaxed": 3.38}}, "energy_of_filling_it_from_½F₂,_with_electrons_at_the_conduction_edge_eV": {"from charge 0 to +1": {"r²SCAN": -3.64, "HSE06": -3.22, "DD-PBE0": -2.82, "HISS": -3.19, "HSE06, relaxed": -3.19}, "from charge +2 to +1": {"r²SCAN": -4.66, "HSE06": -4.74, "DD-PBE0": -5.39, "HISS": -5.37, "HSE06, relaxed": -4.75}}, "if_it_parts_into_that_vacancy_and_a_distant_ion": {"added_ions_compared_in_this_cell": 2, "formation_energy_of_the_lowest_at_−1_eV": {"r²SCAN": -3.38, "HSE06": -3.41, "DD-PBE0": -4.06, "HISS": -4.05, "HSE06, relaxed": -3.43}, "its_sum_with_the_neutral_vacancy's_eV": {"r²SCAN": 0.14, "HSE06": -0.03, "DD-PBE0": -0.53, "HISS": -0.3, "HSE06, relaxed": -0.04}, "that_sum_over_the_searched_form_at_−1_eV": {"r²SCAN": -0.35, "HSE06": -0.35, "DD-PBE0": -0.33, "HISS": -0.36, "HSE06, relaxed": -0.35}, "level_(+1/−1)_with_that_sum,_from_the_conduction_edge_eV": {"r²SCAN": 0.13, "HSE06": -0.1, "DD-PBE0": -0.62, "HISS": -0.43, "HSE06, relaxed": -0.12}}, "notes": ["In r²SCAN, HSE06 and relaxed HSE06 it's a shallow donor here, unless the ion can leave its site behind, and this form at −1 is at most metastable."], "note_on_the_runs": "A run of rough relaxations has up to four, with the time of all and the steps of the longest.", "run_times": ["rough r²SCAN relaxations of a search, in our DFT code, 36 runs (168 atoms): 72 to 4,580 s each on 4 vCPUs (AMD EPYC, Intel Xeon).", "relaxations with a learned potential, and not DFT (168 atoms): 7 s on one shared H100.", "r²SCAN relaxation and single point, in our DFT code, 3 runs (168 atoms): 210 to 363 s each on 8 vCPUs (AMD EPYC, AMD EPYC 9755, Intel Xeon).", "single points in HSE06, DD-PBE0, HISS, with the search for lower states, in our DFT code, 3 runs (168 atoms): 39 to 45 s each on one H100.", "HSE06 relaxation and single point, in our DFT code, 3 runs (168 atoms): 20 to 24 s each on one H100.", "r²SCAN force constants by finite differences, in our DFT code, 3 runs (168 atoms): 173 to 245 s each on 8 vCPUs (AMD EPYC).", "the molecule F₂ in each method, with its modes, in our DFT code (2 atoms): 292 s on 8 vCPUs (AMD EPYC).", "the molecule O₂ in each method, in our DFT code (2 atoms): 43 s on one H200.", "single points in r²SCAN, HSE06, DD-PBE0, HISS, with the search for lower states, in our DFT code (168 atoms): 120 s on one H100.", "single points in HSE06, with the search for lower states, in our DFT code (168 atoms): 36 s on one H100."]}